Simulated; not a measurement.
{"formula": "Y2Rh3CuGe4", "space_group": "P-4m2", "property": "band gap", "method": {"name": "HSE06, without phonons or spin–orbit coupling", "program": "dft", "known_error": "In our tests HSE06 closed several narrow gaps, of up to 0.3 eV, and an optical one of 0.75 eV. A zero can also be false where the real crystal has a lower symmetry."}, "values": {"band_gap_eV": 0.0}, "structure": {"cell": {"a": 4.179, "c": 10.013}, "sites": [["Y", "2g", 0, 0.5, 0.2531], ["Rh", "1a", 0, 0, 0], ["Rh", "2g", 0, 0.5, 0.6278], ["Cu", "1b", 0.5, 0.5, 0], ["Ge", "1c", 0.5, 0.5, 0.5], ["Ge", "1d", 0, 0, 0.5], ["Ge", "2g", 0, 0.5, 0.8681]], "relaxed_in": "r²SCAN", "starting_structure": "a calculated one from the Alexandria database"}, "ground_state": {"method": "r²SCAN", "program": "dft", "energy_above_hull_meV_per_atom": 82, "band_gap_eV": 0.0, "magnetic_order": "none"}, "run_times": {"this_property": ["HSE06 single point with band energies (10 atoms, 147 k-points, bands at 8 k-points): 64 s on 16 vCPUs (Intel Xeon)."]}}